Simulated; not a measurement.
{"formula": "Au3NbTe4", "space_group": "P-43m", "property": "point defect", "of": {"defect": "Ti on Nb's site"}, "method": {"name": "HSE06 supercell at one k-point, with the atoms held where r²SCAN+rVV10 left them after a search in PBEsol, and corrected for its size", "program": "VASP 6.6.1, with our DFT code for the band gap and the permittivities, and pydefect 0.10.1 for the correction"}, "notes": ["Charges from +1 to −1 were calculated, in a supercell of 48 atoms whose images lie 10.8 Å apart. There, at one mean-value k-point, away from Γ, VASP relaxed eight defect structures with PBEsol, and then, with r²SCAN+rVV10, the best at each charge that the defect held. A relaxation stops, often at its first step in the second functional, once it is predicted to gain under 4 meV more in the first or 8 meV in the second, and that gain is counted. One that runs out of steps may have up to 50 meV left. The size correction (after Kumagai and Oba) uses a static permittivity of 11.1.", "Where Ti has a partly filled d or f shell, its levels are less sure, since its structures and spins come from semilocal functionals, and a hybrid too can misplace such a shell.", "Only the nearest neighbours are listed, so longer bonds may be left out.", "A shallow level's depth isn't the hybrid's own, since the model takes its mass and permittivity from the study in r²SCAN.", "The remaining notes are on the crystal's structure and ground state.", "Without spin–orbit coupling, a narrow gap in r²SCAN+rVV10 of a compound of Sb, Te, Hg or Tl can be too wide as well as too narrow."], "caution": "Some of these results are doubtful; see the notes after them.", "values": {"host_band_gap_eV": 1.57, "stable_charges": [0, -1], "transition_levels": [{"charges": "0/-1", "above_valence_band_eV": 0.05, "below_conduction_band_eV": 1.52, "kind": "shallow acceptor"}]}, "structure": {"cell": {"a": 6.209}, "sites": [["Au", "3c", 0, 0.5, 0.5], ["Nb", "1b", 0.5, 0.5, 0.5], ["Te", "4e", 0.2462, 0.2462, 0.2462]], "relaxed_in": "r²SCAN+rVV10", "starting_structure": "a calculated one from the Alexandria database"}, "ground_state": {"method": "r²SCAN+rVV10", "program": "our DFT code", "energy_above_hull_meV_per_atom": 1, "magnetic_order": "none"}, "notes_on_the_results": {"notes": ["VASP then ran HSE06 on two of the defect's structures and on the perfect cell, with the atoms held. Those are the states that were stable in r²SCAN or might become so, with any other spin that lay lowest in PBEsol but that neither of the two could hold, and the hybrid hasn't tested any other charge. The valence-band top is the perfect cell's highest level, moved by r²SCAN's step from its k-point to the true top, and the gap of 1.6 eV is HSE06's by our DFT code. These values leave out spin–orbit coupling, which narrows the ground state's gap by 0.09 eV.", "As the Fermi level rises through the gap, the defect's charge goes from 0 to −1. (0/−1) is shallow: no deeper state of its hole was found, and a hydrogen-like model with a calculated band mass of 0.47 free-electron masses binds it by roughly 0.051 eV. No positive state was found to be stable in the gap.", "Counting from the valence-band top, the study from r²SCAN+rVV10's energies, in the same gap, has (0/−1) shallow, about 0.051 eV from the valence-band top by a hydrogen-like model.", "At a charge of −1, it has 4 Te at 2.75 Å and 6 Au at 3.07 to 3.11 Å, where Nb had 4 Te at 2.73 Å and 6 Au at 3.10 Å.", "In HSE06 some of the charge is in a band at a charge of 0, so that state is left out.", "These further numbers aren't settled. A state at a charge of 0 isn't counted, since some of the charge is in a band. If it is counted, then by HSE06's own states, at 0 and −1, (0/−1) lies 0.16 eV above the valence-band top. The energy of so spread a hole depends on the cell. At its one k-point, the perfect crystal's highest filled level lies 0.16 eV below the valence-band top, and the hole gains up to 0.09 eV by exchange with itself."], "on_the_method": {"known_error": "Only two deep acceptors' levels were checked, which were 0.06 and 0.13 eV deeper than measured."}}, "run_times": {"this_property": ["Our DFT code, r²SCAN single point, 2 runs (8 atoms): 8 s (54 k-points) and 11 s (256 k-points) on 4 vCPUs (AMD EPYC).", "Our DFT code, r²SCAN single point with band energies, 2 runs (8 atoms, 54 k-points): 11 s (bands at 14 k-points) and 13 s (bands at 19 k-points) on 4 vCPUs (AMD EPYC).", "Our DFT code, HSE06 single point with band energies (8 atoms, 54 k-points, bands at 4 k-points): 65 s on 16 vCPUs (AMD EPYC).", "Our DFT code, r²SCAN single point with band energies (8 atoms, 5×5×5 k-mesh, bands at 4 k-points): 12 s on 4 vCPUs (AMD EPYC).", "Our DFT code, r²SCAN DFPT Γ-point phonons, permittivity and Born charges with their ground state (8 atoms, 5×5×5 k-mesh, further k-points of its own for the field's response): 48 s on 16 vCPUs (AMD EPYC).", "pydefect, finite-size charge corrections, 8 runs: 2 to 3 s each on 4 vCPUs (AMD EPYC), summing to 22 s.", "Its runs, timed or not, include those on the perfect crystal, and the semilocal search for the defect's structures."]}}